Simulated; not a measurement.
{"formula": "TiNb2B4", "space_group": "Immm", "property": "orbital make-up of the electronic states", "method": {"name": "r²SCAN, with Löwdin's projections of the states", "program": "our DFT code", "known_error": "In our tests on 61 crystals, our DFT code and VASP agreed within 0.05 eV on a centre and 1 point on a share nine times in ten, but another choice of orbitals often changes a share by 10 to 60% of itself, and typically moves a centre by 0.1 eV, or by 0.3 for an early metal's d and 0.7 for a metal's p."}, "notes": ["Our DFT code projects the states on free atoms' orbitals, made orthogonal by Löwdin's method, and our own script averages over energy, so counts and shares are approximate.", "A shell's centre is the mean energy of the middle 80% of its filled states, over all its element's atoms, and its marks are the means around their 10% and 90% points. Its count includes its share of the bonds, so a formally empty shell has one too.", "Energies are from the Fermi level, and states are counted down to −17 eV. A shell may have gaps between its marks, so its centre is a mean and needn't be a level. Weight in a distant band can pull a mark far out, and the centre too.", "Densities of states are of both spins, and are converged to about 5%, except beside narrow peaks and in dips. Those at the Fermi level are averaged over about 0.1 eV, so beside a steep edge they take in its tail.", "The rest of the states lies in shells that aren't named, such as most elements' outer s, or in no orbital, as between the atoms. Most metals' empty p shells aren't projected on, so their neighbours' counts and shares take in part of that weight."], "structure": {"cell": {"a": 3.109, "b": 3.281, "c": 13.988}, "sites": [["Ti", "2a", 0, 0, 0], ["Nb", "4j", 0.5, 0, 0.1844], ["B", "4i", 0, 0, 0.4377], ["B", "4j", 0.5, 0, 0.3706]], "relaxed_in": "r²SCAN", "starting_structure": "a calculated one from the Open Quantum Materials Database"}, "values": {"filled_shells": {"Ti 3d": {"electrons_per_atom": 2.8, "centre_eV": -3.09, "lower_mark_eV": -7.9, "upper_mark_eV": -0.9}, "Nb 4d": {"electrons_per_atom": 4.1, "centre_eV": -3.2, "lower_mark_eV": -7.2, "upper_mark_eV": -1.1}, "B 2p": {"electrons_per_atom": 2.5, "centre_eV": -4.83, "lower_mark_eV": -9.3, "upper_mark_eV": -2.3}}, "states_at_the_fermi_level_per_eV_per_atom": 0.18, "mean_states_per_eV_per_atom_in_ranges_from_the_fermi_level": {"−1.5 to 0 eV": 0.21, "−0.3 to 0 eV": 0.14, "0 to 0.3 eV": 0.23, "0 to 1.5 eV": 0.34}, "shares_at_the_fermi_level_percent": {"Nb 4d": 57, "Ti 3d": 25, "B 2p": 15, "the rest": 3}, "states_at_the_fermi_level_per_eV_per_atom_of_its_element": {"Ti 3d": 0.32, "Nb 4d": 0.36, "B 2p": 0.047}}, "ground_state": {"method": "r²SCAN", "program": "our DFT code", "energy_above_hull_meV_per_atom": 18, "magnetic_order": "none"}, "notes_on_the_results": {"notes": ["Within 1.5 eV of the Fermi level the density of states, per eV and atom and averaged over about 0.1 eV, is highest (0.50) at the upper end of that range. Within 1.5 eV of the Fermi level it is lowest (0.13) at −0.20 eV."]}, "run_times": {"this_property": ["Our DFT code, r²SCAN single point with density of states (7 atoms, 12×12×12 k-mesh, 22×22×22 k-mesh for the density of states): 22 s on 16 vCPUs (AMD EPYC)."]}}